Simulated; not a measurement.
{"formula": "Ba2Pd", "space_group": "I4_1/amd", "property": "optical response and colour of a metal", "method": {"name": "r²SCAN", "program": "dft", "known_error": "In our tests on 21 metals, its reflectance near 633 nm missed the measured one by 4 percentage points in the median, but by 19 to 28 in copper, TiN and AuAl₂, and in an earlier test by 38 in VN."}, "notes": ["The spectrum is that of independent particles, without local fields or spin–orbit coupling. The free electrons' damping isn't calculated, but taken as 0.1 eV. The transitions between bands are smeared by 0.1 eV, and their lifetimes, which would smooth peaks and dips, are left out.", "A reflectance is a flat surface's at normal incidence, and the colour is that of its mirror reflection in daylight. They and ε are means over polarisations. The film is free-standing and has that mean ε, and the sunlight is AM1.5G. The sphere is far smaller than the wavelength, and a value for a range is a mean over photon energy. The dip is the lowest clear local minimum from 390 to 750 nm, and its place is only rough.", "The lowest plasmon is taken as the first energy at which ε₁ rises through zero with an ε₂ under 2, or under 5 if that zero is sharp. The strongest peak of energy loss can lie far higher."], "caution": "The crystal's structure or ground state is in some doubt; see the notes after the results.", "values": {"unscreened_plasma_energy_of_free_electrons_eV": 2.09, "least_unscreened_plasma_energy_over_polarisations_eV": 2.0, "polarisation_of_plasmon_and_onset": "along c", "lowest_plasmon_eV": 6.37, "interband_onset_eV": null, "reflectance_percent": {"450 nm": 26, "550 nm": 45, "633 nm": 48, "650 nm": 50}, "permittivity_at_633_nm": {"ε1": -3.1, "ε2": 7.7}, "dip_in_reflectance": {"wavelength_nm": 440, "reflectance_percent": 26}, "interband_ε2": {"0.5 eV": 31, "0.75 eV": 29, "1 eV": 21, "1.25 eV": 17, "1.5 eV": 14, "2 eV": 7.4, "3 eV": 6.5, "5 eV": 2.2}, "plasmonic_quality_−ε1/ε2_at_633_nm": 0.41, "colour_CIELAB": {"L*": 72, "a*": -5, "b*": 19, "C*": 20}, "sunlight_absorbed_by_an_opaque_piece_percent": 51, "daylight_through_a_10_nm_film_percent": 51, "width_of_hyperbolic_range_eV": 0.0, "absorption_of_a_small_sphere_in_water_um2_per_um3": {"400 to 700 nm": 33, "700 to 1350 nm": 9.4}, "mean_interband_ε2_from_800_to_2500_nm": 21}, "structure": {"origin_choice": 2, "cell": {"a": 6.385, "c": 13.557}, "sites": [["Ba", "8e", 0, 0.25, 0.1086], ["Pd", "4a", 0, 0.75, 0.125]], "relaxed_in": "r²SCAN", "starting_structure": "a calculated one from the Alexandria database"}, "ground_state": {"method": "r²SCAN", "program": "dft", "energy_above_hull_meV_per_atom": 20, "magnetic_order": "none"}, "notes_on_the_results": {"notes": ["The free electrons' plasma energy is 2.09 eV (2.0 across c and 2.3 along c). The plasmon is given for light polarised along c, where the crystal conducts best. That polarisation's ε₁ first rises through zero at 0.61 eV, but with an ε₂ of 26 that is too damped to count as a plasmon. The lowest zero that is sharp, or has little loss, is the plasmon at 6.37 eV. By axis, the lowest plasmons are: 6.16 eV (a zero at 0.47 eV is too damped) across c and 6.37 eV (a zero at 0.61 eV is too damped) along c.", "Up to 8 eV, the mean ε₂ of the transitions between bands has a local peak of 7.4 at 3.1 eV. For light polarised along c, the ε₂ of the transitions between bands is already over 1 at 0.3 eV, the lowest energy that is looked at, so no onset is given. A clear window, in which it stays under 1 just above the plasmon, is looked for only where the plasmon lies under 5 eV.", "At 633 nm, by axis, ε is −4.4 + 8.3i across c and −0.55 + 6.4i along c. Depending on the polarisation, it reflects 53% across c and 37% along c, a contrast of 17 points by the unrounded values.", "Between 0.5 and 5 eV, a small sphere of it in water absorbs with its most prominent peak at 4.58 eV, where its cross-section for each volume is 134 μm² per μm³ and ε is −2.1 + 2.6i for the polarisation that absorbs most. The sphere's plasmon needs ε₁ near −3.5 and a small ε₂.", "From 3.39 eV to 3.78 eV, ε₁ is negative for one polarisation and positive for another, and that is the widest of several such stretches. But to count as hyperbolic it has to be larger in size than ε₂ in both, and no such range is 0.05 eV wide. Within that stretch it comes nearest at 3.56 eV, where ε is −0.96 + 4.5i across c and 0.62 + 4.6i along c.", "The remaining notes are on the crystal's structure and ground state.", "The crystal lies 20 meV per atom above another structure of this formula, one from OQMD in space group R3m."]}, "run_times": {"this_property": ["r²SCAN single point with independent-particle optics (6 atoms, 245 k-points, 141 bands, k·p interpolation between the k-points): 88 s on 4 vCPUs (Intel Xeon)."]}}